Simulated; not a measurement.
{"formula": "HgTeI", "space_group": "C2/m", "property": "band gap", "method": {"name": "HSE06, without phonons or spin–orbit coupling, but for the values that name the coupling", "program": "dft", "known_error": "In our tests on 150 semiconductors to which it gave 1 to 4 eV, HSE06 missed the measured gap by 0.3 eV on average, and was up to about 1 eV too narrow in ionic ones."}, "notes": ["HSE06's band edges were sought on its k-mesh, at points where the ground state's bands lie at or near their edges, and where its own levels pointed to a narrower gap. So a place that symmetry doesn't fix is usually taken from those bands, and is only rough.", "The change that spin–orbit coupling makes to the gap is from HSE06 made self-consistent with it.", "In our tests on 16 gaps under 4 eV, HSE06 with the coupling was 0.2 eV narrower than measured on average, and it can be 1 eV narrower in an ionic crystal.", "Coordinates of k are in the reciprocal axes of the conventional cell."], "structure": {"cell": {"a": 12.761, "b": 4.539, "c": 7.672, "beta": 96.84}, "sites": [["Hg", "4i", 0.0763, 0, 0.283], ["Te", "4i", 0.3959, 0, 0.9192], ["I", "4i", 0.1496, 0, 0.6473]], "relaxed_in": "r²SCAN+rVV10", "starting_structure": "a calculated one from the Alexandria database"}, "values": {"band_gap_eV": 1.31, "gap_type": "indirect", "valence_top_at": "zone-boundary point k = (1, 0, −0.5)", "conduction_bottom_at": "near k = (0.52, 0, 0.14)", "least_direct_gap_eV": 1.61, "least_direct_gap_at": "near k = (0.52, 0, 0.14)", "band_gap_with_spin_orbit_eV": 1.25, "least_direct_gap_with_spin_orbit_eV": 1.55}, "ground_state": {"method": "r²SCAN+rVV10", "program": "dft", "energy_above_hull_meV_per_atom": 21, "band_gap_eV": 0.88, "band_gap_with_spin_orbit_eV": 0.84, "magnetic_order": "none"}, "notes_on_the_results": {"notes": ["The remaining notes are on the crystal's structure and ground state.", "The crystal's relaxation began in space group P-1 with 6 atoms in the primitive cell, and ended within 0.03 Å of the higher symmetry of space group C2/m."]}, "run_times": {"this_property": ["HSE06 single point with band energies, 2 runs (6 atoms): 12 s (24 k-points, bands at 2 k-points) and 16 s (72 k-points, bands at 5 k-points) on 16 vCPUs (AMD EPYC).", "HSE06+SOC single point with band energies (6 atoms, 24 k-points, bands at 2 k-points): 91 s on 16 vCPUs (AMD EPYC).", "Together these used 32 vCPU-minutes."]}}